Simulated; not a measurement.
{"material": "amorphous Ti₅₅Zr₄₅ oxide", "family": "amorphous high-κ oxides", "design": {"base": "Zr", "second": "Ti", "second_percent": 55, "third": null, "third_percent": 0, "fourth": null, "fourth_percent": 0, "nitrogen": 0}, "nominal_atomic_percent": {"O": 66.67, "Ti": 18.33, "Zr": 15.0}, "method": "The learned potential PET-MAD-S 1.6 cooled 6 melts of about 100 atoms (starting temperature 3400 to 4000 K) at 76 to 88 K/ps, with its pressure corrected to DFT's, to 45% of their starting temperature, and then to 300 K in a few ps. r²SCAN+rVV10 then relaxed each glass's atoms and volume at 0 K. Springs kept the hot anions from pairing. So fast a quench leaves more disorder than a real glass has, and the composition may really crystallise or unmix. VASP then calculated the cells in r²SCAN+rVV10 at one k-point, without spin. A cell counts as relaxed if no force is over 0.15 eV/Å. A learned potential proposes how the ions follow a strain or a field, and directions in which it slides are pinned. That can leave one cell's modulus a fifth too high. The moduli are Voigt's averages, an upper bound. Neighbours are counted within 1.32 times the cation's usual distance to its three nearest anions, and their means are over the cations. The mean bond length averages each kind of bond's median. The formation energy is from the elements' crystals and molecules, whose runs had their own cutoff and k-meshes, with no correction. The electrons' responses are plain r²SCAN's. The spectrum is of independent electrons on a finer mesh, with the empty bands raised by HSE06's shift. Tauc's line is fitted where α is 30,000 to 200,000 per cm, and no gap is given where it ends well below the cells' lowest transitions. The index is at 633 nm, from ε∞ in a finite field, with that spectrum's dispersion.", "check_against_measurements": {"summary": "Against measurements on dense films and bulk glasses of oxides and oxynitrides, this method's mean error, and its root-mean-square error in a change, were: density 1% low and 5% (45 cases); Young's modulus 18% low and 21% (29 cases); index 1% high and 3% (34 cases); dielectric constant κ 3% low and 37% (76 cases); Tauc gap 13% low and 23% (31 cases, and 1 with no value). Over amorphous materials of all sorts, they were 1% high and 2% for 50 bond lengths, and 1% high and 13% for 53 coordination numbers. No formation energy or thermal conductivity was compared.", "properties": {"density": {"bar": "met", "least_change_taken_as_resolved": "12%"}, "Young's modulus": {"bar": "missed, with an error in a change of 21% (23% among films), against a bar of 11% and 64% for predicting no change", "least_change_taken_as_resolved": "26%"}, "refractive index": {"bar": "missed, with an error in a change of 4.1% among films, against a bar of 3.5% and 19% for predicting no change", "least_change_taken_as_resolved": "7%"}, "dielectric constant κ": {"bar": "missed, with an error in a change of 37% (45% among films), against a bar of 15% and 90% for predicting no change", "least_change_taken_as_resolved": "57%"}, "Tauc gap": {"bar": "missed, with an error in a change of 23%, against a bar of 9% and 39% for predicting no change", "least_change_taken_as_resolved": "26%"}, "mean bond length": {"bar": "missed, with an error in a change of 2.7% among films, against a bar of 2% and 22% for predicting no change", "least_change_taken_as_resolved": "4%"}, "mean coordination number": {"bar": "missed, with an error in a change of 13% (15% among films), against a bar of 10% and 69% for predicting no change", "least_change_taken_as_resolved": "17%"}}}, "known_limit": "In the comparison with measurements, five of nine films with much La or Zr had a calculated κ of 1.6 to 1.8 times the measured one, though two of LaLuO₃ had a third too little. So a rise in κ that comes from adding either may not be real.", "density_g_per_cm3": {"mean": 4.681, "standard_error": 0.055, "cells": 6}, "youngs_modulus_gpa": {"mean": 132.818, "standard_error": 5.309, "cells": 6}, "refractive_index": {"mean": 2.309, "standard_error": 0.024, "cells": 4}, "static_dielectric_constant": {"mean": 25.417, "standard_error": 1.433, "cells": 4}, "tauc_gap_ev": {"mean": 4.238, "standard_error": 0.03, "cells": 4}, "mean_coordination": {"mean": 6.1, "standard_error": 0.075, "cells": 6}, "mean_bond_length_angstrom": {"mean": 2.038, "standard_error": 0.003, "cells": 6}, "formation_energy_ev_per_atom": {"mean": -3.463, "standard_error": 0.006, "cells": 6}, "reuss_lower_bound_on_youngs_modulus_gpa": 113.663, "neighbours": {"O": {"Ti": {"number": 1.522, "median_distance_angstrom": 1.927}, "Zr": {"number": 1.528, "median_distance_angstrom": 2.15}}, "Ti": {"O": {"number": 5.536, "median_distance_angstrom": 1.927}}, "Zr": {"O": {"number": 6.789, "median_distance_angstrom": 2.15}}}, "spectrum": {"note": "Near and below the gap it includes the defect states that so fast a quench leaves.", "photon_energy_ev": [3.2, 3.7, 4.2, 4.7, 5.2, 5.7, 6.2, 6.7, 7.2], "epsilon_2": [0.0, 0.0, 0.03, 0.815, 2.859, 4.832, 5.47, 5.601, 5.75]}, "notes_on_the_results": {"remarks": ["HSE06's highest filled and lowest empty levels at Γ, which may be a defect's, lie 4.44, 4.38, 4.31, 3.93 eV apart in the cells. It puts the six levels on each side of the gap 1.20 eV further apart, on average, than r²SCAN does.", "Tauc's line is fitted to the cells' mean r²SCAN spectrum of independent electrons, raised by that much, where α is 30,000 to 200,000 cm⁻¹. α first reaches 10,000 cm⁻¹ at 4.40 eV and 100,000 cm⁻¹ at 4.85 eV.", "The cells' own indices are 2.287, 2.252, 2.357, 2.338, and those cells' mean density is 4.668 g/cm³."]}, "run_times": ["melt and quench on the learned potential PET-MAD-S 1.6 (with VASP's single points, to correct its pressure), 6 runs (99 to 102 atoms): 6,409 to 12,103 s each on 4 vCPUs (AMD EPYC).", "r²SCAN+rVV10 relaxation in VASP, 6 runs (99 to 102 atoms): 828 to 2,862 s each on 16 vCPUs (AMD EPYC, Intel Xeon).", "r²SCAN response to a field in VASP, 4 runs (99 to 102 atoms): 1,087 to 2,341 s each on 16 vCPUs (AMD EPYC, Intel Xeon).", "r²SCAN+rVV10 force constants in VASP, 4 runs (99 to 102 atoms): 510 to 1,235 s each on 16 vCPUs (AMD EPYC, Intel Xeon).", "r²SCAN+rVV10 elastic constants in VASP, 6 runs (99 to 102 atoms): 1,391 to 4,184 s each on 16 vCPUs (AMD EPYC).", "HSE06 levels in VASP, 4 runs (99 to 102 atoms): 283 to 403 s each on 16 vCPUs (AMD EPYC, Intel Xeon).", "r²SCAN optical spectrum in VASP, 4 runs (99 to 102 atoms): 512 to 1,194 s each on 16 vCPUs (AMD EPYC, Intel Xeon)."]}